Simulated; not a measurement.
{"formula": "Am2AuP2O", "space_group": "C2/m", "property": "relaxed structure and formation energy", "method": {"name": "r²SCAN", "program": "dft", "known_error": "On compounds of Pa to Cm in our tests, with or without rVV10, it missed over 50 measured formation enthalpies by 0.07 to 0.08 eV per atom and 147 volumes by 2.2% on average."}, "notes": ["DFT took every step of the relaxation. No distortion of lower symmetry was looked for, except any that an order of spins or orbitals brings, so the crystal may be unstable against one.", "The values with spin–orbit coupling rest on a further run, with no atom moved and the spins started along c. All the others leave it out. With Pa to Cm we haven't tested the coupling's effect on the formation energy against measurement, and it can differ much between functionals and between programs.", "The hull is built from a list of measured and predicted phases of these elements, in the same method. Most of those were relaxed by a learned potential and then loosely by DFT, which in a few left the potential's cell as it was.", "In our tests the cohesive energies of 22 transition metals missed by 0.4 eV per atom on average, and a compound carries its elements' errors in proportion.", "In our tests the cohesive energies of Th to Cm missed by up to 1 eV per atom.", "The density takes Am's mass number as 243.", "The states at the Fermi level are averaged over about 0.1 eV.", "A label such as Am1 counts that element's sites, in the structure's order.", "Our list of phases has no other structure of this formula, so none was compared.", "Nearly all the compounds of Am from which the hull is built are copies of like elements' compounds, so a missing competing phase is likelier than usual.", "A partly filled 5f shell has several states in r²SCAN, and a calculation can end in one that is up to 0.1 eV per atom above the lowest, with another gap and another ranking of the magnetic orders. In our tests, r²SCAN's volumes for metals with moments on americium ran from 4 to 15% too large. In our tests against measurement, r²SCAN bound trivalent americium too weakly, by about 0.8 eV for each Am atom, and tetravalent by 0.4. So it can make americium divalent where it really isn't.", "The moments on americium are the spins alone, without the orbital moment. In trivalent americium, the usual kind, the orbital moment cancels the spin, so americium may really have no moment.", "Americium has no stable isotope, so this crystal is radioactive.", "DFT can miss strong correlation in the 5f bands of americium, so the real states at the Fermi level may be quite different.", "r²SCAN can give a metal moments that are too large, or that the real one lacks, and can choose the wrong order."], "caution": "Some of these results are doubtful; see the notes after them.", "structure": {"cell": {"a": 15.223, "b": 4.158, "c": 9.944, "beta": 131.12}, "sites": [["Am", "4i", 0.1343, 0, 0.3134], ["Am", "4i", 0.1789, 0, 0.734], ["Au", "4i", 0.4171, 0, 0.1333], ["P", "4i", 0.1476, 0, 0.0283], ["P", "4i", 0.4515, 0, 0.5447], ["O", "4i", 0.2729, 0, 0.6248]], "relaxed_in": "r²SCAN", "before_relaxation": {"source": "a guess, made by putting other elements into another crystal's structure, with its cell estimated from like compounds, by learned potentials and a fit to DFT's volumes", "space_group": "C2/m", "cell": {"a": 15.099, "b": 4.209, "c": 9.885, "beta": 130.84}, "sites": [["Am", "4i", 0.134, 0, 0.3174], ["Am", "4i", 0.1743, 0, 0.7327], ["Au", "4i", 0.4138, 0, 0.1268], ["P", "4i", 0.1487, 0, 0.036], ["P", "4i", 0.4502, 0, 0.5462], ["O", "4i", 0.2789, 0, 0.6309]]}}, "values": {"formation_energy_eV_per_atom": -1.586, "energy_above_hull_meV_per_atom": 0, "cohesive_energy_eV_per_atom": 4.52, "band_gap_eV": 0.0, "states_at_fermi_level_per_eV_per_atom": 0.67, "unenhanced_sommerfeld_coefficient_mJ_per_K2_per_mol_of_atoms": 1.59, "density_g_per_cm3": 10.66, "volume_Å3_per_atom": 19.76, "magnetic_order": "ferromagnetic", "kind_of_order_is_decided_in_this_method": true, "net_moment_μB_per_formula_unit": 12.24, "formation_energy_with_spin_orbit_eV_per_atom": -1.629, "band_gap_with_spin_orbit_eV": 0.0, "states_at_fermi_level_with_spin_orbit_per_eV_per_atom": 0.74, "dimensions_of_bonding": 3, "is_polar": false, "nearest_neighbours_Å": {"P–P": 2.17, "Am–O": 2.29, "Au–P": 2.41}, "neighbours": {"Am1": "3 O (1 at 2.33 and 2 at 2.36 Å), 4 P (1 at 2.97, 2 at 3.23 and 1 at 3.28 Å) and 2 Au at 3.27 Å [1 more P at 3.74 Å]", "Am2": "1 O at 2.29 Å, 5 P (4 at 2.95 and 1 at 3.26 Å) and 3 Au (1 at 3.16 and 2 at 3.28 Å) [2 more P at 3.36 Å]", "Au": "3 P (2 at 2.41 and 1 at 2.42 Å) and 1 Am at 3.16 Å [AuP₃ trigonal plane]", "P1": "2 Au at 2.41 Å (119° apart) and 5 Am at 2.95 to 3.28 Å", "P2": "1 P at 2.17 Å, 1 Au at 2.42 Å (P–P–Au 110°) and 4 Am (2 at 2.95 and 2 at 3.23 Å)", "O": "4 Am (1 at 2.29, 1 at 2.33 and 2 at 2.36 Å)"}, "shortest_distances_of_other_pairs_Å": {"Am–Am": 3.65}, "lowest_mixture_of_other_formulas": [{"formula": "Am2AuP3", "space_group": "Pnma", "share_of_atoms": 0.462, "formation_energy_eV_per_atom": -0.996, "structure_is_by_analogy": true}, {"formula": "AmAuP", "space_group": "P6_3/mmc", "share_of_atoms": 0.269, "formation_energy_eV_per_atom": -0.937, "structure_is_by_analogy": true}, {"formula": "Am2O3", "space_group": "Ia-3", "share_of_atoms": 0.192, "formation_energy_eV_per_atom": -3.215}, {"formula": "AmPO4", "space_group": "P2_1/c", "share_of_atoms": 0.077, "formation_energy_eV_per_atom": -2.998, "structure_is_by_analogy": true}], "energy_above_that_mixture_meV_per_atom": -25}, "notes_on_the_results": {"notes": ["One compound that might be among its lowest competing phases, Am₁₇Au₃₆ (structure by analogy, space group P4/nmm, with 106 atoms in its primitive cell), went uncalculated, so the energy above the hull may be too low.", "Through its 4 P and 3 O, Am1 shares a face with 1 Am, edges with 7 Am and 2 Au, and corners with 6 Am and 2 Au. Through its 5 P and 1 O, Am2 shares a face with 1 Am, edges with 6 Am and 1 Au, and corners with 6 Am (Am–P–Am 86 to 177°) and 6 Au. Through its 3 P, Au shares edges with 3 Am, and corners with 8 Am and 2 Au (Au–P–Au 119°).", "The formation energy is relative to distorted double hcp Am (antiferromagnetic in r²SCAN, unlike the real metal), fcc Au, black P (measured enthalpies usually start from red P or else from white P, which lies higher) and O₂ molecules.", "The relaxed crystal is itself among the listed phases, one built by analogy with a form of Nd₂AuP₂O."]}, "run_times": {"relaxation_and_ground_state": ["r²SCAN single point (12 atoms, 40 k-points, spin-polarised): 71 s on 4 vCPUs (Intel Xeon).", "r²SCAN single point, 27 runs (spin-polarised): from 38 s (12 atoms, 192 k-points, light settings) to 2.5 min (24 atoms, 96 k-points, light settings) on 16 vCPUs (Intel Xeon), summing to 37 min.", "r²SCAN relaxation, 2 runs (spin-polarised, 8 steps): 3.0 min (12 atoms, 160 k-points) and 10 min (24 atoms, 80 k-points) on 16 vCPUs (Intel Xeon).", "r²SCAN single point with band energies (12 atoms, 450 k-points, bands at 258 k-points, spin-polarised): 3.4 min on 16 vCPUs (Intel Xeon).", "r²SCAN single point with density of states (12 atoms, 81 k-points, 648-point k-mesh for the density of states, spin-polarised): 58 s on 16 vCPUs (Intel Xeon).", "r²SCAN+SOC single point with density of states (12 atoms, 81 k-points, 648-point k-mesh for the density of states): 9.9 min on 16 vCPUs (Intel Xeon).", "Together these used 17 vCPU-hours."]}}